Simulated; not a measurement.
{"formula": "MnAuZn2", "space_group": "F-43m", "property": "magnetocrystalline anisotropy and orbital moments", "method": {"name": "r²SCAN with spin–orbit coupling, by second variation with a local stand-in for r²SCAN's exchange–correlation kernel in the spins' response", "program": "dft", "known_error": "We haven't tested its orbital moments against measurements."}, "notes": ["Orbital moments are means over a site's atoms, within atomic spheres, in second variation, and positive where parallel to the atom's spin.", "The finest k-mesh has 729 points, with 46 empty bands and a smearing of 0.1 eV.", "An element's sites are numbered as they come in the structure.", "The remaining notes are on the crystal's structure and ground state.", "r²SCAN can give a metal moments that are too large, or that the real one lacks, and can choose the wrong order."], "values": {"anisotropy_constant_MJ_per_m3": null, "spin_magnetisation_T": 0.76, "orbital_moments_μB": {"spins along a": {"Mn": 0.003, "Au": 0.024}}}, "structure": {"cell": {"a": 6.22}, "sites": [["Mn", "4a", 0, 0, 0], ["Au", "4c", 0.25, 0.25, 0.25], ["Zn", "4b", 0.5, 0.5, 0.5], ["Zn", "4d", 0.75, 0.75, 0.75]], "relaxed_in": "r²SCAN", "starting_structure": "a calculated one from the Open Quantum Materials Database"}, "ground_state": {"method": "r²SCAN", "program": "dft", "energy_above_hull_meV_per_atom": 44, "magnetic_order": "ferromagnetic"}, "notes_on_the_results": {"notes": ["Spin–orbit coupling is added to the collinear state by second variation. In r²SCAN the spin moments within atomic spheres are Mn 3.95, Au 0.05, Zn1 −0.05, Zn2 −0.05 μB.", "The crystal and its order are cubic, so to second order in the coupling no direction is favoured. The fourth-order constant that is left isn't calculated. In a metal it is usually some hundredths of a MJ/m³, but can be much more where an atom has a large orbital moment."]}, "run_times": {"this_property": ["r²SCAN single point with force-theorem magnetic anisotropy (4 atoms, 9×9×9 k-mesh, spin-polarised): 53 s on 4 vCPUs (Intel Xeon)."]}}